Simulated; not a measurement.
{"formula": "Tl2Cd3F8", "space_group": "C2/m", "property": "refractive index and optical absorption", "method": {"name": "r²SCAN by independent particles, moved to HSE06's gap, without excitons, local fields, phonons or spin–orbit coupling", "program": "dft", "known_error": "In our tests on 54 crystals with direct gaps over 1.2 eV, it missed the refractive index measured below the gap by 3% on average, while Abbe numbers were about a quarter too high, and absorption near the edge was often only half the measured."}, "notes": ["If p, d or f levels of Tl form a band edge, spin–orbit coupling mixes them, which can brighten a weak or forbidden transition, though not one that parity forbids, and can shrink the spread between polarisations.", "The onsets rest on HSE06's gap, which is too narrow in such halides, and leave out excitons, which lower a real edge and so take back part of that error. In our tests on five, that gap lay from 1.5 eV under the measured edge of absorption to 0.3 above it.", "In our tests on five halides of Tl or Pb, HSE06's gap with the coupling was 0.4 to 1.0 eV narrower than the measured one.", "Coordinates of k are in the reciprocal axes of the conventional cell.", "The remaining notes are on the crystal's structure and ground state.", "Without spin–orbit coupling, the gap in r²SCAN of a halide of Tl or Pb is typically about 10% too narrow."], "caution": "Some of these results are doubtful; see the notes after them.", "values": {"refractive_index_at_long_wavelengths": 1.65, "electronic_permittivity": 2.71, "refractive_index_at_589_nm": 1.68, "birefringence_at_long_wavelengths": 0.006, "birefringence_at_589_nm": 0.007, "abbe_number": 30, "onset_of_direct_absorption_at_1_per_μm_eV": 4.72, "onset_above_band_gap_eV": 0.42, "onset_of_direct_absorption_at_10_per_μm_eV": 5.25, "direct_absorption_at_589_nm_per_μm": 0, "efficiency_of_an_ideal_solar_cell_0.5_μm_thick_by_direct_absorption_percent": 0.0}, "structure": {"cell": {"a": 12.924, "b": 6.943, "c": 5.921, "beta": 110.24}, "sites": [["Tl", "4i", 0.2849, 0, 0.8376], ["Cd", "2a", 0, 0, 0], ["Cd", "4h", 0, 0.257, 0.5], ["F", "4i", 0.0898, 0, 0.4055], ["F", "4i", 0.3975, 0, 0.5438], ["F", "8j", 0.097, 0.2209, 0.8888]], "relaxed_in": "r²SCAN", "starting_structure": "a calculated one from the Alexandria database"}, "ground_state": {"method": "r²SCAN", "program": "dft", "energy_above_hull_meV_per_atom": 51, "magnetic_order": "none"}, "notes_on_the_results": {"notes": ["Every transition is moved up by 0.79 eV, which makes the least direct gap 4.40 eV, as in HSE06. The band gap in HSE06 is 4.31 eV, and without phonons nothing is absorbed between the two.", "The transition across r²SCAN's least direct gap, at the zone-boundary point k = (1, 0, 0), is forbidden or nearly so: its Kane energy 2|p|²/m is under 0.01 eV. The first transition at that point whose mean Kane energy is 1 eV or more lies 0.36 eV higher.", "Direct absorption that is under 1 per μm, but can still matter in a thick piece, begins at the least direct gap of 4.40 eV.", "Some polarisation reaches 1 per μm at 4.68 eV, and at 4.91 eV all of them do, a spread of 0.22 eV. The first polarisation lies along b and the last along c, 90° apart.", "Up to 11 eV, the mean ε₂, smoothed by 0.1 eV, has peaks of 2.2 at 5.6 eV and 2.5 at 8.8 eV.", "Spin–orbit coupling, which is left out, narrows the least direct gap by 0.06 eV, and may move the onsets by as much."]}, "run_times": {"this_property": ["HSE06 single point with band energies (13 atoms, 30 k-points, bands at 5 k-points): 18 s on 16 vCPUs (Intel Xeon).", "r²SCAN single point with independent-particle optics (13 atoms, 72 k-points, 36-point k-mesh for the optics, 120 bands, k·p interpolation between the k-points): 79 s on 4 vCPUs (Intel Xeon).", "r²SCAN single point with independent-particle optics (13 atoms, 72 k-points, 1 k-point for the optics, 27 empty bands): 31 s on 4 vCPUs (Intel Xeon).", "Together these used 12 vCPU-minutes."]}}